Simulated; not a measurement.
{"formula": "GaSnO2F", "space_group": "P4mm", "property": "Mössbauer parameters", "of": {"nucleus": "119Sn"}, "method": {"name": "r²SCAN", "program": "dft", "known_error": "In our tests its isomer shifts missed 27 measured ones by 0.12 mm/s on average, and its splittings were typically a quarter off, and too large for tin(II)."}, "notes": ["The parameters are for atoms at rest. Velocities are for the γ ray of 23.87 keV. The splitting has the sign of eQVzz, for the excited level's tabulated quadrupole moment Q of −132 mb (Stone, IAEA, INDC(NDS)-0833, 2021).", "The isomer shift is against CaSnO₃ or SnO₂, from the density at the nucleus by a straight line that is fitted to the measured shifts of 27 sites. How well it ranks similar crystals hasn't been tested.", "Spin–orbit coupling is left out, which can move the gradients at and beside Sn. In our tests it moved some heavy elements' by next to nothing, and Bi's in Bi₂Se₃ by over half.", "The remaining notes are on the crystal's structure and ground state.", "The gap in r²SCAN is typically 20 to 30% too narrow, by our tests."], "values": {"sites": {"Sn": {"isomer_shift_mm_per_s": 3.46, "quadrupole_splitting_mm_per_s": 1.55, "Vzz_1e21_V_per_m2": -18.7, "asymmetry": 0, "Vzz_axis": "along c"}}}, "structure": {"cell": {"a": 3.747, "c": 4.894}, "sites": [["Ga", "1a", 0, 0, 0], ["Sn", "1b", 0.5, 0.5, 0.3842], ["O", "2c", 0.5, 0, 0.1211], ["F", "1a", 0, 0, 0.6279]], "relaxed_in": "r²SCAN", "starting_structure": "a calculated one from the Open Quantum Materials Database"}, "ground_state": {"method": "r²SCAN", "program": "dft", "energy_above_hull_meV_per_atom": 85, "magnetic_order": "none"}, "notes_on_the_results": {"notes": ["By Löwdin's projections, Sn's valence shell holds 1.66 s and 1.32 p electrons, of which the p orbital along the axis of Vzz holds 0.59 electrons, and the two across it 0.37 each on average. These counts move charge from anions to cations, so they compare only between sites with like neighbours, and to about 0.03 electron. In our tests such counts followed large changes of a gradient, but not always those of about 10%. In a few test crystals an s electron was worth about +3.6 mm/s of shift, and a p electron −0.4."]}, "run_times": {"this_property": ["r²SCAN single point with electric field gradients (5 atoms, 500 k-points): 6 s on 4 vCPUs (AMD EPYC).", "r²SCAN single point (5 atoms, 500 k-points): 6 s on 4 vCPUs (AMD EPYC).", "Together these used 48 vCPU-seconds."]}}